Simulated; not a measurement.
{"formula": "KCaAlTe3", "space_group": "Cmcm", "property": "electric field gradients and quadrupole couplings", "method": {"name": "r²SCAN+rVV10", "program": "dft", "known_error": "In our tests on 74 crystals, 83 quadrupole couplings of various elements lay typically 10% from the measured ones, and within 25% four times in five, though small ones can be far off."}, "notes": ["The gradients are for atoms at rest. Vzz is the tensor's principal value of largest size. A coupling is the size of eQVzz/h, for the isotope's tabulated quadrupole moment Q (Stone, IAEA, INDC(NDS)-0833, 2021). A site's number counts its element's sites in the structure's order.", "Spin–orbit coupling is left out, which can move the gradients at and beside Te. In our tests it moved some heavy elements' by next to nothing, and Bi's in Bi₂Se₃ by over half.", "The remaining notes are on the crystal's structure and ground state.", "The gap in r²SCAN+rVV10 is typically 20 to 30% too narrow, by our tests.", "With spin–orbit coupling a gap in r²SCAN+rVV10 is usually too narrow, so it needn't be nearer the real one than the gap without."], "caution": "Some of these results are doubtful; see the notes after them.", "structure": {"cell": {"a": 4.368, "b": 15.488, "c": 12.083}, "sites": [["K", "4c", 0, 0.2534, 0.25], ["Ca", "4a", 0, 0, 0], ["Al", "4c", 0, 0.5443, 0.25], ["Te", "4c", 0, 0.9359, 0.25], ["Te", "8f", 0, 0.3645, 0.5718]], "relaxed_in": "r²SCAN+rVV10", "starting_structure": "a calculated one from the Alexandria database"}, "values": {"sites": {"K": {"Vzz_1e21_V_per_m2": 0.35, "asymmetry": 0.86, "isotope": "39K", "quadrupole_coupling_size_MHz": 0.517, "highest_NQR_line_MHz": 0.288}, "Ca": {"Vzz_1e21_V_per_m2": 1.6, "asymmetry": 0.27, "isotope": "43Ca", "quadrupole_coupling_size_MHz": 1.57, "highest_NQR_line_MHz": 0.335}, "Al": {"Vzz_1e21_V_per_m2": -2.4, "asymmetry": 0.53, "Vzz_axis": "along c", "isotope": "27Al", "quadrupole_coupling_size_MHz": 8.49, "highest_NQR_line_MHz": 2.43}, "Te1": {"Vzz_1e21_V_per_m2": 25.2, "asymmetry": 0.9}, "Te2": {"Vzz_1e21_V_per_m2": 31.0, "asymmetry": 0.18}}}, "ground_state": {"method": "r²SCAN+rVV10", "program": "dft", "energy_above_hull_meV_per_atom": 35, "magnetic_order": "none"}, "notes_on_the_results": {"notes": ["By Löwdin's projections, Al's p orbital along the axis of Vzz holds 0.68 electrons, and the two across it 0.61 each on average. These counts move charge from anions to cations, so they compare only between sites with like neighbours, and to about 0.03 electron. In our tests an imbalance of under 0.2 electron followed the gradient poorly.", "Where the asymmetry is near 1, Vzz's sign and axis say little."]}, "run_times": {"this_property": ["r²SCAN+rVV10 single point with electric field gradients (12 atoms, 120 k-points): 33 s on 4 vCPUs (Intel Xeon).", "r²SCAN+rVV10 single point (12 atoms, 120 k-points): 22 s on 4 vCPUs (AMD EPYC).", "Together these used 3.7 vCPU-minutes."]}}